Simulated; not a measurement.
{"material": "amorphous La₄₅Al₃₉Hf₁₆ oxide", "nominal_atomic_percent": {"Al": 15.12, "Hf": 6.2, "La": 17.44, "O": 61.24}, "how_its_cells_were_made": "The learned potential PET-MAD-S 1.6 cooled 6 melts of about 98 atoms (starting temperature 3400 to 4100 K) at 75 to 91 K/ps, with its pressure corrected to DFT's, to 45% of their starting temperature, and then to 300 K in a few ps. VASP, in r²SCAN+rVV10 without spin, then relaxed each glass's atoms and volume at 0 K. Springs kept the hot anions from pairing. So fast a quench leaves more disorder than a real glass has, and the composition may really crystallise or unmix.", "cell": "Number 2 of 6. One cell's values scatter about the glass's.", "atoms_in_the_cell": {"Al": 15, "Hf": 6, "La": 17, "O": 60}, "structure": {"method": "A learned potential's quench, last relaxed in r²SCAN+rVV10 by our DFT code.", "cubic_cell_side_angstrom": 11.223, "positions_angstrom": {"Al": [[4.78, 2.67, 8.59], [0.83, 2.08, 5.7], [2.08, 10.21, 0.52], [6.92, 3.59, 4.82], [7.84, 1.18, 2.73], [3.71, 7.74, 3.41], [2.24, 4.41, 9.65], [9.32, 10.27, 3.84], [3.63, 0.97, 6.25], [6.3, 5.14, 9.75], [0.68, 4.82, 6.79], [9.22, 7.77, 8.51], [11.08, 2.74, 8.72], [2.79, 6.81, 7.7], [1.16, 3.93, 1.54]], "Hf": [[7.11, 3.82, 1.57], [10.44, 1.22, 0.76], [0.33, 7.51, 2.39], [6.21, 10.24, 4.42], [3.22, 9.88, 8.84], [9.19, 1.19, 5.95]], "La": [[10.22, 4.35, 3.8], [8.67, 9.39, 0.67], [4.0, 5.16, 1.58], [6.85, 10.42, 8.53], [7.55, 6.88, 3.17], [8.39, 4.94, 7.37], [6.14, 7.51, 6.72], [3.66, 4.6, 5.5], [5.36, 8.03, 11.05], [7.88, 2.13, 9.8], [9.86, 5.16, 0.02], [5.12, 0.54, 0.39], [1.37, 10.59, 3.47], [0.82, 7.65, 10.05], [4.13, 1.76, 3.17], [10.67, 10.83, 8.76], [10.8, 7.83, 5.81]], "O": [[10.14, 6.78, 3.84], [7.74, 2.9, 3.37], [8.04, 2.86, 6.02], [1.34, 4.58, 11.14], [8.65, 0.67, 7.84], [10.18, 10.5, 5.43], [0.03, 1.79, 10.15], [6.6, 10.23, 10.99], [5.06, 5.72, 10.79], [0.69, 5.47, 2.34], [10.79, 8.58, 8.11], [3.69, 10.03, 10.84], [6.23, 0.35, 2.63], [10.61, 2.02, 4.7], [3.52, 3.27, 9.63], [6.21, 3.75, 8.65], [4.16, 2.48, 6.96], [1.49, 8.58, 1.0], [8.76, 5.03, 2.07], [5.33, 2.84, 1.3], [5.14, 8.52, 4.23], [9.35, 0.15, 10.64], [7.12, 5.31, 5.26], [4.71, 0.25, 5.05], [10.39, 7.38, 0.73], [10.34, 5.15, 6.16], [6.1, 5.24, 2.44], [2.2, 1.14, 5.13], [7.9, 9.23, 3.55], [3.08, 11.06, 1.93], [2.0, 8.34, 3.71], [1.38, 3.72, 5.62], [5.62, 1.21, 9.3], [0.66, 11.22, 1.19], [6.7, 9.75, 6.27], [9.51, 3.48, 8.91], [9.33, 0.19, 2.37], [2.28, 8.42, 8.01], [5.25, 3.24, 4.51], [3.63, 6.04, 3.82], [1.37, 10.05, 9.98], [6.97, 6.42, 8.75], [3.06, 0.07, 7.59], [8.12, 1.98, 1.0], [8.67, 7.42, 6.86], [7.31, 7.66, 1.01], [0.99, 4.04, 8.37], [10.87, 3.05, 1.6], [2.48, 6.11, 9.27], [9.94, 6.37, 9.29], [4.27, 6.26, 7.0], [5.01, 8.94, 8.59], [4.14, 7.58, 1.7], [11.17, 1.69, 7.24], [2.54, 3.3, 2.37], [8.57, 9.08, 9.42], [7.56, 4.38, 10.84], [1.54, 6.29, 6.57], [8.01, 0.42, 4.49], [10.67, 9.25, 3.13]]}}, "density": {"method": "The volume that VASP's r²SCAN+rVV10 gave after the learned potential's quench.", "known_error": "It was 4% from the measured density (root mean square) in 45 oxide glasses and dense films.", "g_per_cm3": 5.63}, "thermal_conductivity": {"method": "Calculated by the harmonic theory of Allen and Feldman, in r²SCAN+rVV10 without spin, by our plane-wave PAW DFT code. That relaxed the cell's atoms again at its volume, to 0.003 eV/Å, and found its force constants by perturbation theory, at 500 eV and Γ. They were interpolated to 4×4×4 wavevectors, with the long-ranged forces of the Born charges. A mode's diffusivity sums its couplings to the others by the heat flux, and we gave that sum's delta function a Gaussian's standard deviation of 1.1 meV, which is four spacings of the lower half of the modes. The modes have Bose–Einstein statistics, and the structure is frozen at every temperature. Anharmonicity, the long free paths of sound waves, any electrons' heat and a film's interfaces are left out.", "known_error": "It usually reads low, and it failed its check on films. For about 55 bulk oxide glasses at room temperature, it gave a median 0.8 of the measured value, and 0.65 to 1.1 for eight in ten. About a quarter of those were measured as diffusivities, which we multiplied by our own heat capacities. For 19 oxide and nitride films the median was 0.8 too, but that range was 0.5 to 1.6, and it predicted the changes between one laboratory's films no better than assuming none. In–Zn and In–Ga–Zn oxides read 0.45 to 0.75, and no oxide of Hf or Zr could be checked. Other temperatures are nearly unchecked, and the cold values can be much lower still, as Si₃N₄'s was at 100 K.", "at_300_k_w_per_m_k": 0.751, "along_x_y_and_z_at_300_k_w_per_m_k": [0.728, 0.79, 0.736], "by_temperature_w_per_m_k": {"100 K": 0.396, "150 K": 0.535, "200 K": 0.633, "250 K": 0.702, "300 K": 0.751, "400 K": 0.812, "500 K": 0.846, "600 K": 0.866}}, "dielectric_response": {"method": "Perturbation theory in r²SCAN+rVV10 by our DFT code, on a shifted 2×2×2 mesh, with the ions' part from the harmonic modes at Γ. One soft mode can dominate that part in a cell.", "known_error": "These weren't themselves checked against measurements. In 356 oxide cells both constants were a median 2% above those of a method in VASP, whose static constant erred by about 25% against measured oxides. That one was 1.6 to 1.8 times too high for five of nine films with much La or Zr, and only 0.4 to 0.6 of the four highest measured constants, those of Nb₂O₅, SrTa₂O₆, LaLuO₃ and a bismuth borate.", "electronic_dielectric_constant": 3.64, "static_dielectric_constant": 15.9, "mean_born_charges_e": {"Al": 2.75, "Hf": 4.58, "La": 4.01, "O": -2.28}}, "run_times": ["r²SCAN+rVV10 relaxation, perturbation theory with a field and Allen–Feldman sums in our DFT code (98 atoms): 573 s on 16 vCPUs (AMD EPYC)."]}